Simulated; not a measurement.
{"formula": "BaTiO3", "space_group": "Amm2", "property": "point defect", "of": {"defect": "Nb on Ti's site"}, "method": {"name": "DD-RSH-CAM supercell at one k-point, with the atoms relaxed from where r²SCAN left them after a search in PBEsol, and corrected for its size", "program": "VASP 6.6.1, with our DFT code for the band gap and the permittivities, and pydefect 0.10.1 for the correction", "known_error": "Seventeen donors' levels were 0.19 eV from measured ones on average, but the six deeper than 0.1 eV were 0.4 off and the worst 1.7; those tests had no relaxation in the hybrid."}, "notes": ["Charges from +1 to −1 were calculated, in a supercell of 60 atoms whose images lie 9.8 Å apart. There, at one mean-value k-point, away from Γ, VASP relaxed ten defect structures with PBEsol, and then, with r²SCAN, the best at each charge that the defect held. A relaxation stops, often at its first step in the second functional, once it is predicted to gain under 4 meV more in the first or 8 meV in the second, and that gain is counted. One that runs out of steps may have up to 50 meV left. The size correction (after Kumagai and Oba) uses a static permittivity taken as 22 to over 200 by axis. In our DFT code's perturbation theory with r²SCAN a polar vibration is imaginary, at 74i cm⁻¹, so the crystal has no static permittivity of its own, and that vibration is taken as real and very soft.", "Only the nearest neighbours are listed, so longer bonds may be left out.", "The remaining notes are on the crystal's structure and ground state.", "The gap in r²SCAN is typically 20 to 30% too narrow, by our tests."], "caution": "Some of these results are doubtful; see the notes after them.", "values": {"host_band_gap_eV": 4.93, "stable_charges": [1, 0], "further_charges_may_be_stable": true, "transition_levels": [{"charges": "+1/0", "above_valence_band_eV": 3.5, "below_conduction_band_eV": 1.43}], "capture_of_a_carrier": {"charge_before": 0, "captures": "hole", "zero_phonon_line_eV": 3.5, "relaxation_energy_eV": 1.17, "mean_phonon_energy_meV": 79, "huang_rhys_factor": 14.7, "classical_barrier_to_nonradiative_capture_eV": 1.16, "emission_peak_if_radiative_eV": 2.33, "emission_width_at_300_K_eV": 0.75}}, "structure": {"cell": {"a": 3.963, "b": 5.716, "c": 5.749}, "sites": [["Ba", "2a", 0, 0, 0], ["Ti", "2b", 0.5, 0, 0.4844], ["O", "2a", 0, 0, 0.5181], ["O", "4e", 0.5, 0.243, 0.2713]], "relaxed_in": "r²SCAN", "starting_structure": "a measured one from the Crystallography Open Database"}, "ground_state": {"method": "r²SCAN", "program": "our DFT code", "energy_above_hull_meV_per_atom": 0, "magnetic_order": "none"}, "notes_on_the_results": {"notes": ["By its imaginary polar vibration the perfect crystal would distort at 0 K, and these numbers are for the undistorted form.", "VASP then relaxed the perfect cell and two of the defect's structures in DD-RSH-CAM, on the same lattice. The perfect cell's atoms moved by up to 0.03 Å, which gained 0.15 eV, and the defect's structures were given the same moves beforehand. The valence-band top is the perfect cell's highest level, moved by r²SCAN's step from its k-point to the true top. The gap of 4.93 eV is DD-RSH-CAM's by our DFT code on r²SCAN's structure, plus the 0.19 eV by which relaxing widened it at the cell's k-point. DD-RSH-CAM's share of exact exchange falls from 100% at short range to 19% at long range, which is the inverse of the crystal's electronic permittivity, and is half way between at 0.3 Å. Where a band edge is made of d levels whose shell isn't full, DD-RSH-CAM's gap can be far too wide: by 1 to 3 eV in the monoxides from MnO to NiO (Liu et al., 2020, J. Phys.: Condens. Matter 32, 015502). In our tests it is 0.7 eV too wide in TiO₂, whose shell is empty, and in LiCoO₂, whose cobalt has no moment, it is 6.5 eV where HSE06 gives 4.2.", "With r²SCAN, VASP also ran the states that are stable or nearly so in a larger supercell, of 130 atoms whose images lie 12.6 Å apart, but at a charge of 0, a carrier that was held in the first cell didn't stay localised there. So they all keep the first cell's energies, of which that state's is less sure than usual.", "As the Fermi level rises through the gap, the defect's charge goes from +1 to 0. (+1/0) lies 3.50 eV above the valence-band top and 1.43 eV below the conduction-band bottom. No negative state was found to be stable in the gap (but no starting structure put a second electron into the first one's distortion).", "Counting from the valence-band top, the study from r²SCAN's energies, in HSE06's gap of 3.7 eV, has (+1/0) at 3.61 eV. That puts (+1/0) 0.14 eV below HSE06's conduction-band bottom. That study's energy at a charge of 0 isn't plain r²SCAN's, whose self-interaction tends to spread a carrier. The trapped electron's energy is taken from its orbital, as calculated in the same structure without that carrier. Not all of that study's levels are settled.", "At a charge of +1, it has 6 O at 1.92 to 2.14 Å, where Ti had 6 O at 1.81 to 2.25 Å. At a charge of 0, with one unpaired electron and 94% of the atoms' spin on one Ti, it has 6 O at 1.94 to 2.11 Å, where Ti had 5 O at 1.81 to 2.25 Å.", "The defect's own relaxation in DD-RSH-CAM gained 0.02 eV at +1 and 0.39 eV at 0.", "At a charge of 0 the defect can capture a hole from the valence-band top, which frees 3.50 eV. The atoms then move, by 2.5 amu^½ Å in mass-weighted distance, and give 1.17 eV to phonons, so the emission peaks at 2.33 eV. Of that relaxation, 0.27 eV is the correction for the cell's size, mostly for the ions' polarisation beyond it. The motion and its forces are only those within the cell. By the forces that set off that motion, the phonons' mean energy is 79 meV, and so the Huang–Rhys factor is 15. That makes the band 0.72 eV wide at half its height in the cold, and 0.75 eV at 300 K. The two states' parabolas cross 1.2 eV up, which is the classical barrier to capture without light. Any error in DD-RSH-CAM's gap passes into these energies. Stiff modes rule the phonons' mean energy, so the Huang–Rhys factor is a lower bound. This hybrid's light wasn't checked against measurement.", "Where Nb has a partly filled d or f shell, its levels are less sure, since its starting structures and spins are r²SCAN's, and a hybrid too can misplace such a shell. At a charge of −1 the extra electrons spread widely from each of the search's usual starting structures that settled in PBEsol, whose conduction band lies too low. So four distorted starting structures were relaxed again at a k-point where that band lies 0.16 eV higher. None gave a settled structure with those electrons localised in the gap. A DX centre isn't ruled out."]}, "run_times": {"this_property": ["Our DFT code, r²SCAN DFPT permittivity and Born charges with their ground state (5 atoms, 128 k-points, further k-points of its own for the field's response): 10 s on 4 vCPUs (AMD EPYC).", "Our DFT code, RPA@r²SCAN dielectric matrix at one q-point with its ground state (5 atoms, 8 k-points, 584 empty bands, 150 eV screening cutoff): 4 s on 4 vCPUs (AMD EPYC).", "Our DFT code, DD-RSH-CAM single point (5 atoms, 128 k-points): 12 s on 16 vCPUs (AMD EPYC).", "Our DFT code, DD-RSH-CAM's screened stand-in single point with band energies (5 atoms, 128 k-points, bands at 1 k-point): 16 s on 16 vCPUs (AMD EPYC).", "Our DFT code, r²SCAN single point, 2 runs (5 atoms): 5 s (128 k-points) and 9 s (600 k-points) on 4 vCPUs (AMD EPYC).", "Our DFT code, HSE06 single point with band energies (5 atoms, 128 k-points, bands at 1 k-point): 14 s on 16 vCPUs (AMD EPYC).", "Our DFT code, r²SCAN single point with band energies (5 atoms, 250 k-points, bands at 4 k-points): 5 s on 4 vCPUs (AMD EPYC).", "Our DFT code, r²SCAN DFPT Γ-point phonons, permittivity and Born charges with their ground state (5 atoms, 128 k-points, further k-points of its own for the field's response): 18 s on 4 vCPUs (AMD EPYC).", "pydefect, finite-size charge corrections, 20 runs: 2 to 4 s each on 4 vCPUs, summing to 51 s.", "Its runs, timed or not, include those on the perfect crystal, and the semilocal search for the defect's structures."]}}